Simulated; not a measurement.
{"formula": "Ba2Ti2O5", "space_group": "P4/mmm", "property": "relaxed structure and formation energy", "method": {"name": "r²SCAN+U (U = 1.4 eV on Ti)", "program": "dft", "known_error": "On oxides and halides with a U in our tests, it missed measured formation enthalpies by 0.03 eV per atom and volumes by 1% on average. Its competing phases and elements may have used one too. Put on one zero, their energies agreed within 0.13 meV per atom in nine of ten, but about one magnetic run in fifty ended in another state."}, "notes": ["A learned potential took the relaxation's first steps, and DFT finished it. No distortion of lower symmetry was looked for, except any that an order of spins or orbitals brings, so the crystal may be unstable against one.", "The hull is built from a list of measured and predicted phases of these elements, in the same method. Most of those were relaxed by a learned potential and then loosely by DFT, which in a few left the potential's cell as it was.", "The energies of the metals with a U, and of O₂, F₂ and Cl₂, each have a shift that is fitted to measured formation enthalpies.", "The states at the Fermi level are averaged over about 0.1 eV.", "A label such as Ba1 counts that element's sites, in the structure's order.", "The formation energy is relative to bcc Ba, Ti's fitted energy and O₂'s fitted energy.", "r²SCAN+U can choose the wrong magnetic order, or give one to a crystal that really has none.", "A U can give moments to a compound with one d electron that really has none, as it does the metal SrVO₃, and VO₂, whose ions really pair."], "caution": "Some of these results are doubtful; see the notes after them.", "structure": {"cell": {"a": 3.981, "c": 8.2}, "sites": [["Ba", "1a", 0, 0, 0], ["Ba", "1b", 0, 0, 0.5], ["Ti", "2h", 0.5, 0.5, 0.2396], ["O", "1c", 0.5, 0.5, 0], ["O", "4i", 0, 0.5, 0.2575]], "relaxed_in": "r²SCAN+U (U = 1.4 eV on Ti)", "before_relaxation": {"source": "a calculated one from the Open Quantum Materials Database", "space_group": "P4/mmm", "cell": {"a": 3.992, "c": 8.13}, "sites": [["Ba", "1a", 0, 0, 0], ["Ba", "1b", 0, 0, 0.5], ["Ti", "2h", 0.5, 0.5, 0.241], ["O", "1c", 0.5, 0.5, 0], ["O", "4i", 0, 0.5, 0.259]]}}, "values": {"formation_energy_eV_per_atom": -3.12, "energy_above_hull_meV_per_atom": 60, "band_gap_eV": 0.0, "states_at_fermi_level_per_eV_per_atom": 0.13, "unenhanced_sommerfeld_coefficient_mJ_per_K2_per_mol_of_atoms": 0.32, "density_g_per_cm3": 5.75, "volume_Å3_per_atom": 14.44, "magnetic_order": "antiferromagnetic", "kind_of_order_is_decided_in_this_method": true, "net_moment_μB_per_formula_unit": 0.0, "dimensions_of_bonding": 3, "is_polar": false, "nearest_neighbours_Å": {"Ti–O": 1.97, "Ba–O": 2.81}, "neighbours": {"Ba1": "12 O (4 at 2.81 and 8 at 2.90 Å) [BaO₁₂ cuboctahedron]", "Ba2": "8 O at 2.81 Å [distorted BaO₈ cube]", "Ti": "5 O (1 at 1.97 and 4 at 2.00 Å) [TiO₅ square pyramid]", "O1": "2 Ti at 1.97 Å (180° apart) and 4 Ba at 2.81 Å", "O2": "2 Ti at 2.00 Å (172° apart) and 4 Ba (2 at 2.81 and 2 at 2.90 Å)"}, "shortest_distances_of_other_pairs_Å": {"Ba–Ti": 3.43, "Ti–Ti": 3.93, "Ba–Ba": 3.98}, "lowest_mixture_of_other_formulas": [{"formula": "Ba4Ti3O10", "space_group": "Fmm2", "share_of_atoms": 0.944, "formation_energy_eV_per_atom": -3.367, "structure_is_from": "the Materials Project"}, {"formula": "Ti", "share_of_atoms": 0.056}], "energy_above_that_mixture_meV_per_atom": 60}, "notes_on_the_results": {"notes": ["Another structure of this formula, one from the Materials Project in space group Imma, lies 12 meV per atom below the crystal. That structure has a formation energy of −3.132 eV per atom and 15.0 Å³ per atom, and is listed with 18 atoms in its primitive cell. On its own mesh of k-points, that structure's gap is zero in r²SCAN+U (a full calculation may find another magnetic order, and a gap that differs by about 1 eV).", "The relaxed crystal is itself among the listed phases, one from OQMD.", "The lowest calculated mixture of competing phases rests on the fitted energy of Ti, with which that metal's compounds are usually off by 0.1 eV for each of its atoms, and seldom by over 0.3. Alloys and other metal-rich compounds of Ti are left out in r²SCAN+U, and one of them might lower the mixture.", "Occupations of the d shells' natural orbitals, out of 1 for each spin, with U = 1.4 eV on Ti: Ti, majority 0.42, 0.34 × 2, 0.27, 0.16 and minority 0.25 × 2, 0.15, 0.13 × 2.", "The electrons with a U may settle in several states, and this is the lowest that a search found in this cell.", "It has no gap, as the valence and conduction bands overlap, by at least 0.57 eV.", "The crystal comes out as a metal with its U, which suits insulators: a U favours moments, and an order of charges or orbitals that would open a gap can be missed."]}, "run_times": {"relaxation_and_ground_state": ["The learned potential PET-MAD, first guess at the structure, which DFT may not use (9 atoms): 9 s on 4 vCPUs (AMD EPYC).", "r²SCAN+U single point, 17 runs: from 6 s (9 atoms, 196 k-points, light settings) to 55 s (9 atoms, 800 k-points, spin-polarised) on 4 vCPUs, summing to 5.0 min.", "r²SCAN+U single point, 5 runs (18 atoms, spin-polarised): from 9 s (128 k-points, light settings) to 26 s (350 k-points) on 16 vCPUs (AMD EPYC), summing to 76 s.", "r²SCAN+U search for the lowest filling of the orbitals, 2 runs (spin-polarised, light settings): 6 s (18 atoms, 16 k-points) and 22 s (9 atoms, 18 k-points) on 4 vCPUs (Intel Xeon 6975P-C).", "r²SCAN+U relaxation, 3 runs (5 steps): from 10 s (9 atoms, 294 k-points) to 63 s (18 atoms, 196 k-points, spin-polarised) on 4 vCPUs (Intel Xeon), summing to 1.8 min.", "r²SCAN+U relaxation (18 atoms, 168 k-points, spin-polarised, 5 steps): 20 s on 16 vCPUs (AMD EPYC).", "r²SCAN+U single point (18 atoms, 108 k-points, spin-polarised, light settings): 41 s on 16 vCPUs (AMD EPYC).", "r²SCAN+U single point, 2 runs (18 atoms, 32 k-points, spin-polarised, light settings): 11 to 18 s each on 4 vCPUs.", "r²SCAN+U relaxation, with its SCF unconverged (18 atoms, 160 k-points, spin-polarised, 1 step): 96 s on 16 vCPUs (AMD EPYC).", "r²SCAN+U relaxation (18 atoms, 160 k-points, spin-polarised, 9 steps): 6.6 min on 16 vCPUs (AMD EPYC).", "r²SCAN+U single point with band energies, 2 runs (18 atoms, 400 k-points, spin-polarised): 79 s (bands at 14 k-points) and 2.2 min (bands at 111 k-points) on 4 vCPUs (Intel Xeon).", "r²SCAN+U single point with band energies (18 atoms, 400 k-points, bands at 291 k-points, spin-polarised): 5 s on one H100 GPU.", "Together these used 3.6 vCPU-hours and 5 s of an H100."]}}